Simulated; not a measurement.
{"formula": "MgO", "space_group": "Fm-3m", "property": "relaxed structure and ground state", "method": {"name": "HSEsol", "program": "dft", "in_general": "The crystal is relaxed with density functional theory in a plane-wave PAW code, using HSEsol, a hybrid of PBEsol with a quarter of exact exchange at short range, with spin. DFT starts from a learned potential's guess (PET-MAD or PET-OMat) where that lies near the starting structure, and from the starting structure too where the guess goes far. A few collinear magnetic orders are tried wherever a moment survives, and the relaxation keeps the starting symmetry unless such an order lowers it. All this is at 0 K, for perfectly ordered crystals, without zero-point energy, spin–orbit coupling, a Hubbard U or long-range dispersion forces. Here r²SCAN relaxes each crystal first and searches its magnetic orders. HSEsol then relaxes it again on a coarser k-mesh, and its energy is corrected to the usual mesh by the change that r²SCAN shows between the two. In HSE06, where we tested it, that leaves an error of about 2 meV per atom in an insulator, and up to 20 in a metal. Where both functionals give a crystal no moments and a gap of over 0.15 eV, and r²SCAN shows that the coarser mesh displaces its structure, that is corrected in the same way.", "caveats": ["HSEsol keeps HSE06's screening length, which HSE06's authors chose partly by its agreement with 13 solids' measured band gaps, and this crystal may have been among them."]}, "values": {"volume_Å3_per_atom": 9.09, "density_g_per_cm3": 3.68, "formation_energy_eV_per_atom": -2.889, "band_gap_eV": 6.69, "least_direct_gap_eV": 6.69, "magnetic_order": "none"}, "structure": {"cell": {"a": 4.174}, "sites": [["Mg", "4a", 0, 0, 0], ["O", "4b", 0.5, 0.5, 0.5]], "relaxed_in": "HSEsol", "starting_structure": "a measured one from the Crystallography Open Database", "before_relaxation": {"space_group": "Fm-3m", "cell": {"a": 4.212}, "sites": [["Mg", "4a", 0, 0, 0], ["O", "4b", 0.5, 0.5, 0.5]]}}, "measured": ["Measured at 298 K: a = 4.212 Å (Fiquet et al., Physics and Chemistry of Minerals, 1999; COD 9006768). The relaxed volume is 2.7% smaller."], "notes_on_the_results": {"notes": ["Relaxed MgO: space group Fm-3m, 2 atoms in the primitive cell, 9.09 Å³ per atom, 3.68 g/cm³", "Neighbours: Mg has 6 O at 2.09 Å [MgO₆ octahedron]. O has 6 Mg at 2.09 Å. The shortest Mg–Mg distance is 2.95 Å.", "Formation energy: −2.889 eV per atom, from hcp Mg (space group P6_3/mmc) and O₂ molecules.", "Magnetism: no moments.", "r²SCAN had relaxed the crystal to 9.29 Å³ per atom.", "Band gap (HSEsol): 6.69 eV, direct, at Γ. On this structure r²SCAN's gap is 5.91 eV, and direct."]}, "run_times": {"this_calculation": ["r²SCAN single point, 4 runs (2 atoms): from 1 s (8×8×8 k-mesh, spin-polarised) to 2 s (6×6×6 k-mesh) on 4 vCPUs (Intel Xeon), summing to 5 s.", "r²SCAN relaxation (2 atoms, 8×8×8 k-mesh, 4 steps): 2 s on 4 vCPUs (Intel Xeon).", "HSEsol relaxation (2 atoms, 6×6×6 k-mesh, 4 steps): 4 s on 16 vCPUs (Intel Xeon).", "r²SCAN single point with band energies, 2 runs (2 atoms, 8×8×8 k-mesh): 1 s (bands at 108 k-points) and 1 s (bands at 2 k-points) on 4 vCPUs (Intel Xeon).", "HSEsol single point (2 atoms, 7×7×7 k-mesh): 2 s on 16 vCPUs (Intel Xeon).", "Together these used 2.2 vCPU-minutes."]}}